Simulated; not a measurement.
{"formula": "Ti3Te", "space_group": "Pm-3m", "property": "plasma frequency and Fermi velocity", "method": {"name": "r²SCAN", "program": "The DFT code and BoltzTraP2 26.3.1", "known_error": "In our tests on 28 metals, its plasma frequencies missed the measured ones by 13% in the median and were mostly too high, most of all in the magnets Fe and FeSn, at 1.7 and 2.6 times the measured."}, "notes": ["BoltzTraP2 interpolated the bands from 417 irreducible k-points. The sums over the Fermi surface are at 300 K, without spin–orbit coupling. The plasma frequency is Drude's, unscreened. All electrons are taken to have one mean free path λ, which isn't calculated. Correlations that make electrons heavier are left out.", "These are the figures of the magnetic order that is given, and can change much with that order."], "caution": "The crystal's structure or ground state is in some doubt; see the notes after the results.", "structure": {"cell": {"a": 4.138}, "sites": [["Ti", "3c", 0, 0.5, 0.5], ["Te", "1a", 0, 0, 0]], "relaxed_in": "r²SCAN", "starting_structure": "a calculated one from the Open Quantum Materials Database"}, "values": {"plasma_frequency_eV": 2.91, "rms_fermi_velocity_1e5_m_per_s": 2.56, "resistivity_times_mean_free_path_1e-16_ohm_m2": 15.9}, "ground_state": {"method": "r²SCAN", "program": "dft", "energy_above_hull_meV_per_atom": 114, "magnetic_order": "antiferromagnetic"}, "notes_on_the_results": {"notes": ["On their own k-mesh, these sums have 0.87 states per eV and atom at the Fermi level.", "The remaining notes are on the crystal's structure and ground state.", "Another structure of this formula, one built by analogy with a form of Zr₃Te, in space group I-4, lies 89 meV per atom below the crystal.", "DFT often gives a metal weak moments that the real one lacks, so this one's may not be real."]}, "run_times": {"this_property": ["r²SCAN single point with band energies, 5 runs (8 atoms, 12×12×12 k-mesh, spin-polarised): from 17 s (bands at 146 k-points) to 46 s (bands at 320 k-points) on 16 vCPUs, summing to 2.9 min.", "BoltzTraP2, band interpolation and Boltzmann transport, 3 runs (8 atoms): from 6 s (12 bands, 65 irreducible k-points) to 7 s (14 bands, 417 irreducible k-points) on 4 vCPUs (AMD EPYC), summing to 20 s.", "Together these used 48 vCPU-minutes."]}}